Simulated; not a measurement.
{"formula": "HfTaFeCo", "space_group": "F-43m", "property": "relaxed structure and formation energy", "method": {"name": "r²SCAN", "program": "our DFT code", "known_error": "On magnetic metals in our tests, it missed measured formation enthalpies by 0.08 eV per atom and volumes by 2% on average. Its competing phases and elements may have used any of our builds. Put on one zero, their energies agreed within 0.13 meV per atom in nine of ten, but about one magnetic run in fifty ended in another state."}, "notes": ["A learned potential took the relaxation's first steps, and DFT finished it. No distortion of lower symmetry was looked for, except any that an order of spins or orbitals brings, so the crystal may be unstable against one.", "The values with spin–orbit coupling rest on a further run, with no atom moved and the spins started along c. All the others leave it out. In our tests on six compounds, our DFT code and VASP differed by 0.01 eV per atom on average in the coupling's effect on the formation energy.", "The hull is built from a list of measured and predicted phases of these elements, in the same method. Most of those were relaxed by a learned potential and then loosely by DFT, which in a few left the potential's cell as it was.", "In our tests the cohesive energies of 22 transition metals missed by 0.4 eV per atom on average, and a compound carries its elements' errors in proportion.", "The states at the Fermi level are averaged over about 0.1 eV.", "Our list of phases has no other structure of this formula, so none was compared.", "r²SCAN puts the magnetic metals Cr, Fe and Co too low in energy beside many of their compounds, so one that has been made can seem unstable, most of all where that element is among its competing phases. In our tests, the formation energies of CoSb, Co₂P, Zr₂Co, HfCo₂, FeGe, FeSi and Cr₃Si lay about 0.1 to 0.2 eV per atom above measured ones, but those of Pt's alloys with Cr or Fe (CrPt₃, FePt, FePt₃ and Fe₃Pt) lay about as far below.", "r²SCAN can give a metal moments that are too large, or that the real one lacks, and can choose the wrong order."], "values": {"formation_energy_eV_per_atom": -0.181, "energy_above_hull_meV_per_atom": 86, "cohesive_energy_eV_per_atom": 6.11, "band_gap_eV": 0.0, "states_at_fermi_level_per_eV_per_atom": 0.54, "unenhanced_sommerfeld_coefficient_mJ_per_K2_per_mol_of_atoms": 1.27, "density_g_per_cm3": 13.11, "volume_Å3_per_atom": 15.02, "magnetic_order": "ferromagnetic", "kind_of_order_is_decided_in_this_method": true, "net_moment_μB_per_formula_unit": 1.95, "formation_energy_with_spin_orbit_eV_per_atom": -0.193, "band_gap_with_spin_orbit_eV": 0.0, "states_at_fermi_level_with_spin_orbit_per_eV_per_atom": 0.5, "dimensions_of_bonding": 3, "is_polar": false, "nearest_neighbours_Å": {"Hf–Co": 2.69, "Hf–Fe": 2.69, "Ta–Fe": 2.69}, "neighbours": {"Hf": "4 Fe at 2.69 Å, 4 Co at 2.69 Å and 6 Ta at 3.11 Å", "Ta": "4 Fe at 2.69 Å, 4 Co at 2.69 Å and 6 Hf at 3.11 Å", "Fe": "4 Hf at 2.69 Å, 4 Ta at 2.69 Å and 6 Co at 3.11 Å", "Co": "4 Hf at 2.69 Å, 4 Ta at 2.69 Å and 6 Fe at 3.11 Å"}, "lowest_mixture_of_other_formulas": [{"formula": "Ta2Co", "space_group": "I4/mcm", "share_of_atoms": 0.375, "formation_energy_eV_per_atom": -0.18, "structure_is_from": "the Materials Project"}, {"formula": "HfFe2", "space_group": "Fd-3m", "share_of_atoms": 0.375, "formation_energy_eV_per_atom": -0.256, "structure_is_from": "the Materials Project"}, {"formula": "HfCo", "space_group": "Pm-3m", "share_of_atoms": 0.25, "formation_energy_eV_per_atom": -0.412, "structure_is_from": "the Materials Project"}], "energy_above_that_mixture_meV_per_atom": 86}, "structure": {"cell": {"a": 6.217}, "sites": [["Hf", "4a", 0, 0, 0], ["Ta", "4b", 0.5, 0.5, 0.5], ["Fe", "4c", 0.25, 0.25, 0.25], ["Co", "4d", 0.75, 0.75, 0.75]], "relaxed_in": "r²SCAN", "before_relaxation": {"source": "a calculated one from the Alexandria database", "space_group": "F-43m", "cell": {"a": 6.215}, "sites": [["Hf", "4a", 0, 0, 0], ["Ta", "4b", 0.5, 0.5, 0.5], ["Fe", "4c", 0.25, 0.25, 0.25], ["Co", "4d", 0.75, 0.75, 0.75]]}}, "notes_on_the_results": {"notes": ["The formation energy is relative to hcp Hf, bcc Ta, ferromagnetic bcc Fe and ferromagnetic fcc Co (lower in r²SCAN than its usual form)."]}, "run_times": {"relaxation_and_ground_state": ["The learned potential PET-OMat, first guess at the structure, which DFT may not use (4 atoms): 8 s on 4 vCPUs (AMD EPYC).", "Our DFT code, r²SCAN single point, 16 runs: from 6 s (4 atoms, 8×8×8 k-mesh, light settings) to 69 s (8 atoms, 720 k-points, spin-polarised) on 4 vCPUs (Intel Xeon), summing to 7.1 min.", "Our DFT code, r²SCAN single point (16 atoms, 1,024 k-points, spin-polarised): 2.7 min on 16 vCPUs (Intel Xeon).", "Our DFT code, r²SCAN relaxation (4 atoms, 9×9×9 k-mesh, spin-polarised, 5 steps): 17 s on 4 vCPUs (Intel Xeon).", "Our DFT code, r²SCAN relaxation, 5 runs (spin-polarised): from 8 s (4 atoms, 15×15×15 k-mesh, 4 steps) to 2.2 min (16 atoms, 1,024 k-points, 4 steps) on 16 vCPUs, summing to 4.2 min.", "Our DFT code, r²SCAN single point (4 atoms, 8×8×8 k-mesh, spin-polarised, light settings): 18 s on 4 vCPUs (Intel Xeon).", "Our DFT code, r²SCAN single point with band energies (4 atoms, 16×16×16 k-mesh, bands at 132 k-points, spin-polarised): 61 s on 4 vCPUs (Intel Xeon).", "Our DFT code, r²SCAN single point with density of states (4 atoms, 13×13×13 k-mesh, spin-polarised): 33 s on 4 vCPUs (Intel Xeon).", "Our DFT code, r²SCAN+SOC single point with density of states (4 atoms, 13×13×13 k-mesh): 39 s on 16 vCPUs (Intel Xeon).", "Together these used 2.6 vCPU-hours."]}}